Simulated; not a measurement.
{"formula": "Mn3Ru", "space_group": "Immm", "property": "magnetic ground state among collinear orders", "method": {"name": "r²SCAN", "program": "dft", "known_error": "On metals of V to Ni other than oxides and halides in our tests, it told rightly whether a magnet has a net moment or is an antiferromagnet in 82 of 96, made strong magnets' net moments 14% too large on average, and gave moments to 13 of 22 that have no magnetic order. Its competing phases and elements may have used any of our builds. Put on one zero, their energies agreed within 0.13 meV per atom in nine of ten, but about one magnetic run in fifty ended in another state."}, "notes": ["The moments are spins alone, and a site's is that within a sphere whose radius is about 0.4 of its atom's shortest bond.", "A label such as Mn2 counts that element's sites, in the structure's order.", "Plain r²SCAN's moments in the antiferromagnetic metals that we tested were about right where the measured ones are large, but 1 to 2 μB too high where those are about 2 μB or less. Plain r²SCAN also gives moments, small or large, to many metals that have no magnetic order.", "r²SCAN's large moments on Mn made several metals' volumes over 5% too large in our tests."], "caution": "Some of these results are doubtful; see the notes after them.", "values": {"magnetic_order": "antiferromagnetic", "kind_of_order_is_decided_in_this_method": true, "net_moment_μB_per_formula_unit": 0.0, "site_moments_μB": {"Mn2": [3.63, -3.63], "Mn1": [3.68, -3.68], "Mn3": [3.61, -3.61], "Mn4": [3.59, -3.59], "Ru": [0.32, -0.32]}, "list_of_orders": [{"order": "the ground state's order (spins opposed in all of the Mn–Mn pairs at 2.63 Å, half at 2.76 Å, none at 4.09 Å and all at 4.86 Å)", "energy_meV_per_magnetic_atom": -422}, {"order": "spins opposed in half of the Mn–Mn pairs at 2.63 Å, 3/4 at 2.76 Å, 2/5 at 4.09 Å and 2/5 at 4.86 Å", "energy_meV_per_magnetic_atom": -394}, {"order": "spins opposed in all of the Mn–Mn pairs at 2.63 Å, half at 2.76 Å, 3/5 at 4.09 Å and 3/5 at 4.86 Å", "energy_meV_per_magnetic_atom": -380}, {"order": "spins opposed in half of the Mn–Mn pairs at 2.63 Å, 3/4 at 2.76 Å, 2/5 at 4.09 Å and 3/5 at 4.86 Å", "energy_meV_per_magnetic_atom": -378}, {"order": "parallel spins", "energy_meV_per_magnetic_atom": 0}]}, "structure": {"cell": {"a": 3.307, "b": 4.086, "c": 16.338}, "sites": [["Mn", "2a", 0, 0, 0], ["Mn", "2c", 0.5, 0.5, 0], ["Mn", "4i", 0, 0, 0.2461], ["Mn", "4j", 0.5, 0, 0.1251], ["Ru", "4j", 0.5, 0, 0.3752]], "relaxed_in": "r²SCAN", "starting_structure": "a calculated one from the Alexandria database"}, "ground_state": {"method": "r²SCAN", "program": "dft", "energy_above_hull_meV_per_atom": 6}, "notes_on_the_results": {"notes": ["By their coarse meshes of k-points, the list's energies can be several meV off.", "The crystal's relaxation began in space group I4/mmm with 8 atoms in the primitive cell, and didn't keep that symmetry.", "The crystal lies 6 meV per atom above another structure of this formula, one from our own calculations in space group P4/mmm.", "Spins are opposed in all of the Mn3–Mn4 pairs at 2.58 Å and in all of the Mn1–Mn2 pairs at 2.63 Å. The spins form alternating (100) layers, 1.7 Å apart.", "This is the lowest state found from 39 collinear starts. The list's distances and energies, per Mn, are from rougher runs with fewer k-points, on one structure from earlier in the search, far from the final one. With the two compared states relaxed and with the full k-points, this state lies 352 meV per Mn below parallel spins. The list leaves out further states, from −330 up.", "By our own fit to the orders' energies, the couplings compete. So a non-collinear order, which this search leaves out, may be lower."]}}